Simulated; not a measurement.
{"film": "Cu", "face": "Cu(111)", "precursor": "Cu(hfac)(vtms)", "co_reactants": ["O2", "NH3"], "abbreviations": {"vtms": "vinyltrimethylsilane, SiC5H12", "Hhfac": "hexafluoroacetylacetone (enol), C5H2O2F6", "hfac": "hexafluoroacetylacetonate, C5HO2F6"}, "about": "A calculated cycle of thermal atomic layer deposition (ALD), in growth on one face of the film itself, so it says nothing of nucleation on another material. Its values are calculated, and use a measurement only where they say so. The precursor and the process may never have been tried, and volatility wasn't calculated. * marks an adsorbed species, (g) a gas and (s) a solid. Formulas show which atoms are joined, and no multiple bonds.", "caveat": "In rev-vdW-DF2's tests of this slab with Cl, CO and an adatom, a finer k-mesh than the energies' moved an energy of adsorption by up to 0.02 eV (1.4%), a wider cell (where the site was the same) by 0.03 eV (2.2%), and more held layers by 0.04 eV (3.0%), where the percentages are of those energies' mean size.", "series": ["Thermal ALD on Cu(111) with O2 and then NH3, in which the metal's precursor changes", "Thermal ALD on Cu(111) from Cu(hfac)(vtms), in which the co-reactant changes", "Thermal ALD from Cu(hfac)(vtms) and O2 and then NH3, in which the film or its face changes"], "method": {"slab": "The slab was cut from the crystal at rev-vdW-DF2's lattice (a = 3.608 Å), and is 6.2 Å thick, with its lowest 50% of atoms held.", "dft": "Plane-wave PAW DFT in our DFT code. Each adsorbed fragment and each step was calculated alone on a slab about 11 to 14 Å wide. Learned potentials proposed poses and paths, and rev-vdW-DF2 gave the structures and the adsorbates' harmonic vibrations. r²SCAN+rVV10, optB88-vdW and RPBE are single points on those. optB88-vdW is close kin to rev-vdW-DF2, so their agreement shows little. RPBE has no dispersion, and can leave a molecule unbound on those structures, which acts as a false barrier to its landing, so its kinetics means little for bulky precursors.", "network": "The steps were listed by rule: the loss of each ligand, the scissions of small fragments, chosen transfers of H and of ligands, and the ways to volatile products. A step outside that list may be faster. A metal complex or silane that any of our cycles doses is taken only in the pose in which it lands, even where a step makes it on the face. Some have a form that is lower by 0.2 to about 2 eV, so such a step can be far too slow. A larger ligand breaks down only by the one or two routes that a rough search with the learned potential PET-MAD found easiest, and takes H in one order. That choice matters: for one Ru precursor, adding other cycles' carbon fragments cut the growth 7 to 600 times, and the precursor's own deposition thousands of times.", "rates": "Harmonic transition-state theory, on the adsorbates' own modes less a saddle's lowest, with those under 50 cm⁻¹ raised to that, and ideal gases with their full entropy. There's no tunnelling, and equivalent paths count once. Diffusion and a molecule's landing in its adsorbed state are assumed to have no barrier. An atom joins or leaves a solid, with no barrier, as a bare adatom. On a flat face a lone one usually lies well above the solid, so the last ligand may leave more easily at a real step or island. A metal atom can also do so with one of the face's O, as at a kink, and in a further run with one halogen. Either can give etching, which may or may not be real. Where DFT's layers of a compound film's own elements, or of Al or Zn, gather into islands, atoms also pass straight between those and the solids, which can speed etching as well as growth, though a step's values are a lone adatom's. Other atoms first have to leave theirs.", "simulation": "Our own mean-field rate equations, with 15 sites a nm² and nothing fitted to measurements, ran from the clean face for up to 100 cycles. Residues can go on building up for thousands, so even a growth that isn't marked as still changing may later fall, or stop. By-products never return, one with a metal, Si or B but no C or H leaves no faster than its vapour pressure in that functional allows (where it isn't also a reactant, and the calculated solids and 100 Pa of O2 can make it up; RPBE's is often many powers of ten above the others', and can give false etching), and the face keeps its structure. In a cycle, residues stay on top and block the face, and a solid that their chemical potentials favour is only noted. The precursor was also run by itself, on the steps that all its cycles on this face share, and once more with its metal's carbides, nitrides, oxides and phosphides free to grow and one atomic layer of the film within reach. Any carbon of its own can also become graphite, with no barrier, in a third such run, and in no other. In those three its own O, and its N except on a nitride, are crowded as its other fragments are. No other solid has a surface of its own, so the model can miss the growth of an oxide that ends a real window. The cycles ended sooner only where they repeated exactly, or were very slow to integrate. Any others are marked as still changing if their deposit varied by over 5% plus 0.005 atoms a nm² in the last 30, unless they swing. A swing's mean can depend on the time steps. Bare foreign adatoms that are under 1e-20 a site name no solid, unless the face also holds islands of them, or bare carbon chains.", "crowding": "A fragment's binding weakens as in DFT's layers of it, or of one with the same two or more atoms other than H, and steeply beyond the densest, which a small cell can make too sharp for a large ligand. Any other, and NH3, is raised by the layer's spreading pressure times its van der Waals footprint, and if it's volatile by at most its binding. Any attraction in DFT's layers is left out, unless single atoms gather into islands. A gas with a calculated vapour pressure counts as volatile above 1e-4 Pa, a sharp switch that can itself start or stop the growth. Only this cycle's own layers lend their curves, so another cycle on this face may crowd the same fragment differently. A molecule that may lie on top of the layer takes almost no room, so one that evaporates slowly can pile up past a layer. A metal complex's saddle is raised as its reactants are, and any other by the mean of its two sides. There are no hydrogen bonds between unlike species, so NH3 and H2O are hindered too much. In 5678 of our rev-vdW-DF2 calculations of a fragment or a saddle in a layer of another, made after this rule was chosen, the mean rise was 0.52 eV, and 0.80 eV by this rule, whose mean error was 0.50 eV (77% of the rises' mean size). 40% of those layers were of O, CO, Cl or F, and 75% on pure metals. A full layer can jam, since a step's products need their whole size in it, which can give a false lack of growth. Growth can be very sensitive to those sizes: making one residue 7% smaller cut one cycle's a hundredfold, and giving fragments that differ only in H their own sizes, in place of one, moved some onsets by over 200 K, in several functionals alike. The model also assumes that H crowds only H, that bare metal atoms crowd only each other, that a co-reactant's own O, N, halogen, Si, B, Al or Zn species crowd only each other (but for O beside a halide or oxide precursor), and that all the rest crowd each other. In DFT's layers those groups do crowd each other. The assumption stands in for a real layer's defects and for reactions on top of it, so the groups' amounts can add up to more than a real face holds. One further run has a single group. Where a layer was calculated in two cells, and its lone fragment binds more strongly in the wider one than in the narrower, that gain is left out, as is any smaller repulsion."}, "checks_against_measurements": ["This model missed our pass mark against published processes (70% of each outcome right, and temperatures within 50 K, better than guessing their median and 75% in order). So did an earlier version, whose cases guided its changes. It ran at its own doses, on flat faces, and is fitted to no case, but wasn't built blind to any. Growth counted, self-limited or not, at any temperature that the paper tried, unless one foreign solid stayed favoured. The figures are rev-vdW-DF2's. Its new cases are too few for a pass. Of 6 processes that grew the metal, it grew it in 3, but all of those are just old cases with one more dose. In 6 that grew an oxide or a nitride, it grew no metal, but nothing else either. For 7 precursors, its temperatures of decomposition were a mean 219 K from the published ones (42% of the absolute temperature; +162 K with its sign), or 120 K (23%; +40 K) if their carbon can become graphite, against 85 K for guessing their median. Many of the published ones are only upper bounds, and one is disputed. On the old cases, which are no test of the changes, it grew the metal in 19 of the 24 that did (RPBE in 4, and rev-vdW-DF2 in 2 if every adsorbate crowds every other), and wrongly in 3 of the 11 that didn't. It was off by 78 K (16%; +58 K) in 18 lowest reported temperatures of growth, against 47 K for guessing, and by 267 K (50%; +255 K) in 8 of decomposition, or 126 K (24%; +37 K) with graphite, against 86 K. Most of the processes that grew the metal burn the ligands of Ru, Rh or Ir, and none confirms the model's growth from a chloride, or of a silicide or an aluminide.", "The model also missed our pass mark on published processes for Co, Cu, Ni, Pt, W and four nitrides, with no silicide or aluminide among them. They were listed beforehand, but the model was then changed after runs on closely related cycles, and a few weren't calculated. In rev-vdW-DF2 it grew the metal in 13 of 15 that did (7 if every adsorbate crowds every other, and 4 in RPBE), though two of those were only a Cu precursor's own decomposition. The count stayed at 13 until more of nitrogen's steps were added, which made it 14, but that came after these results had been seen, so the gain is no test. It grew the metal in just 2 of 12 more that had been set aside as poorer tests. It grew a conducting nitride in 2 of 10 that did, and only from 450 °C. Of 28 that gave an oxide, another nitride or nothing, it wrongly grew the conductor in 11 (4 with that crowding), and nothing in 14. With O₂ or O₃ as the only co-reactant, all 12 processes of Co, Cu, Ni and W really gave oxides, but it gave the metal in 7. It was off by a mean 122 K (23% of the absolute temperature; +89 K with its sign) in 11 lowest reported temperatures of growth, most of all on the nitrides, against 79 K for guessing their median. In 11 temperatures of decomposition, many only bounds and none on Cu or Ni, it was off by 264 K (51%; +264 K), or 135 K (26%; +84 K) with graphite, against 66 K.", "Against the tabulated enthalpies of 26 whole reactions of 12 precursors (halides, carbonyls and RuO₄), for each molecule of precursor, the mean absolute error was 1.57 eV (47% of the mean size) in rev-vdW-DF2, 1.59 (47%) in r²SCAN+rVV10, 1.94 (57%) in optB88-vdW and 1.76 (52%) in RPBE. Every one was too far uphill in every method, so the methods' spread doesn't show this error. VASP repeated three of them in all but RPBE, and was a further 0.05 to 0.36 eV uphill (2% to 13% of the error). In rev-vdW-DF2, 93 differences between them of over 0.3 eV (5.1 on average) were 15% off, and 95% had the right sign. So rev-vdW-DF2 missed our pass mark (0.5 eV and 15%). For 3 that burn two precursors' ligands, the mean absolute error was 5.53 eV (8.9% of the mean size) in rev-vdW-DF2, 4.46 (7.1%) in r²SCAN+rVV10, 5.67 (9.1%) in optB88-vdW and 4.88 (7.8%) in RPBE. So rev-vdW-DF2 missed our pass mark (the same).", "Against 15 barriers of small molecules on Ru, Rh, Ir and NiAl, derived from measurements (three are those of functionals that match molecular beams, one of them RPBE), the mean absolute error was 0.41 eV (46% of the mean size) in rev-vdW-DF2, 0.50 (55%) in r²SCAN+rVV10, 0.35 (39%) in optB88-vdW and 0.16 (18%) in RPBE. On average rev-vdW-DF2 put the 7 from the gas 0.56 eV (77%) too low, the 5 splittings on the surface 0.29 eV (31%) too low and the 3 recombinations 0.28 eV (22%) too high. In rev-vdW-DF2, 29 differences between them of over 0.2 eV (0.87 on average) were 58% off, and 86% had the right sign. So rev-vdW-DF2 missed our pass mark (0.2 eV and 25%, with differences under 50% off and 85% right in sign). RPBE met it. Trends between faces are barely tested. No measured case had a halogen, a precursor or a large ligand, or was on Mo or a silicide.", "Against 9 binding energies of H, O and small molecules on Ru, Rh and Ir, derived from measurements, the mean absolute error was 0.33 eV (29% of the mean size) in rev-vdW-DF2, 0.49 (43%) in r²SCAN+rVV10, 0.33 (29%) in optB88-vdW and 0.29 (25%) in RPBE. In rev-vdW-DF2, all of them were too strong. RPBE's error is mostly that of NH₃ and two alkanes, which it binds too weakly or not at all. So rev-vdW-DF2 missed our pass mark (0.2 eV and 25%, with differences under 50% off and 85% right in sign). Trends between faces are barely tested. No measured case had a halogen, a precursor or a large ligand, or was on Mo or a compound."], "this_network": {"fragments": 134, "steps": {"with a saddle": 211, "with no saddle on their lowest proposed path": 1, "with an estimated top": 4, "dropped, since a fragment of theirs falls apart by itself": 1}, "layers": 20}, "how_steps_are_given": "All are for the bare face, and count from reactants that lie apart, so crowding changes them. A rate is the constant times each reactant's coverage, and a landing's is for one site at its dose's pressure. The lists of fastest steps rank only scissions, chosen transfers and desorption, and not additions or most other reverse steps, which may be faster.", "cycle": {"simulation": "rev-vdW-DF2's at 300 °C", "outcome": "self-limited growth", "its last cycle's balance for each Cu atom, to two figures, without traces but with side reactions, which an endless supply of gas can make huge": "1.3 Cu(hfac)(vtms)(g) + 7.2 O2(g) + 9.4 NH3(g) → Cu(s) + 0.28 Cu(hfac)2(g) + 1.3 vtms(g) + 3.1 CO2(g) + 2.9 NHNH(g) + 0.21 CO(g) + 1.7 N2(g) + 9.3 H2O(g) + 4.2 HF(g)", "route": "One closed route along that cycle's net flows, for one unit of Cu. Others run beside it, so its net reaction needn't be the balance.", "net": {"reaction": "Cu(hfac)(vtms)(g) + 4 O2(g) + 5/2 NH3(g) → Cu(s) + vtms(g) + 5 CO2(g) + 5/4 NHNH(g) + 6 HF(g)", "electronic energy, and free energy at 200, 300 and 400 °C with each gas at 1 bar, in eV": {"rev-vdW-DF2": [-15.21, -19.48, -20.31, -21.15], "r²SCAN+rVV10": [-14.33, -18.6, -19.44, -20.27], "optB88-vdW": [-15.22, -19.49, -20.32, -21.16], "RPBE": [-16.17, -20.44, -21.27, -22.11]}, "by_other_methods": {"about": "Enthalpy at 298 K, partly from measurement. The gases and the solid's free atoms are in each method, in Gaussians, with rev-vdW-DF2's vibrations. It has no spin–orbit coupling, whose lowering of a heavy atom would put deposition further downhill. No rate or simulation uses it. Against the tabulated enthalpies of 12 reductions of gaseous halides and oxides by H₂, the mean absolute error was 0.46 eV (20% of the mean size) in ωB97M-V, 0.55 (23%) in ωB97M(2) and 0.35 (15%) in CCSD(T). So ωB97M-V missed our pass mark (0.5 eV and 15%). On the 26 reactions by which the slabs' methods were checked, the mean absolute error was 0.72 eV (21% of the mean size) in ωB97M-V, 0.85 (25%) in ωB97M(2) and 0.32 (9.4%) in CCSD(T). On the 3 that burn ligands, the mean absolute error was 1.68 eV (2.7% of the mean size) in ωB97M-V, 1.68 (2.7%) in ωB97M(2) and 0.32 (2.1%) in CCSD(T) (on the 1 that gave a value). No scored case had Rh or Ir.", "enthalpy_at_25_°C_eV": {"CCSD(T)": -16.54, "ωB97M-V": -16.07, "ωB97M(2)": -16.12}}}, "doses": [{"dose": "Cu(hfac)(vtms)", "sum": "Cu(hfac)(vtms)(g) + 1/2 NH* → Cu(s) + CF3C(O)CC(CF3)O* + vtms(g) + 1/2 NH3(g)", "steps": [{"step": "Cu(hfac)(vtms)(g) → Cu(hfac)(vtms)*", "rev-vdW-DF2": [-1.21, 0.0, 3.6, 3.6, 3.5], "r²SCAN+rVV10": [-1.69, 0.0, 3.6, 3.6, 3.5], "optB88-vdW": [-1.57, 0.0, 3.6, 3.6, 3.5], "RPBE": [0.81, 0.81, -10.1, -8.4, -7.2]}, {"step": "Cu(hfac)(vtms)* → Cu(vtms)* + hfac*", "rev-vdW-DF2": [0.3, 0.3, 10.7, 11.3, 11.7], "r²SCAN+rVV10": [0.18, 0.18, 11.9, 12.1, 12.2], "optB88-vdW": [0.41, 0.41, 9.4, 10.3, 10.9], "RPBE": [0.07, 0.07, 12.7, 12.7, 12.8], "bonds_at_the_saddle": "Cu–O 2.42 Å", "log10_prefactor": 13.9}, {"step": "hfac* → CF3C(O)CC(CF3)O* + H*", "rev-vdW-DF2": [0.37, 1.15, 1.7, 3.6, 4.9], "r²SCAN+rVV10": [0.22, 1.15, 1.8, 3.6, 4.9], "optB88-vdW": [0.46, 1.26, 0.6, 2.6, 4.1], "RPBE": [0.62, 1.3, 0.2, 2.3, 3.8], "bonds_at_the_saddle": "C–H 1.70 Å", "log10_prefactor": 13.7}, {"step": "Cu(vtms)* → Cu* + vtms*", "note": "Its top is the highest of several saddles.", "rev-vdW-DF2": [0.73, 0.81, 4.4, 5.9, 7.0], "r²SCAN+rVV10": [0.72, 0.84, 4.2, 5.7, 6.8], "optB88-vdW": [0.73, 0.79, 4.7, 6.2, 7.2], "RPBE": [1.13, 1.13, 0.9, 3.1, 4.6], "bonds_at_the_saddle": "Cu–C 3.09 Å", "log10_prefactor": 13.1}, {"step": "vtms* → vtms(g)", "rev-vdW-DF2": [0.59, 0.59, 11.5, 12.5, 13.1], "r²SCAN+rVV10": [0.9, 0.9, 8.2, 9.7, 10.8], "optB88-vdW": [0.66, 0.66, 10.7, 11.8, 12.6], "RPBE": [-0.61, 0.0, 13.0, 13.1, 13.1], "log10_prefactor": 17.7}, {"step": "Cu* → Cu(s)", "reaction_energy_eV": {"rev-vdW-DF2": -0.81, "r²SCAN+rVV10": -0.97, "optB88-vdW": -0.76, "RPBE": -0.7}}, {"step": "NH* + H* → NH2*", "rev-vdW-DF2": [-0.41, 1.02, 2.9, 4.8, 6.1], "r²SCAN+rVV10": [-0.29, 1.12, 1.8, 3.8, 5.3], "optB88-vdW": [-0.45, 1.05, 2.6, 4.5, 5.9], "RPBE": [-0.52, 1.05, 2.6, 4.5, 5.9], "bonds_at_the_saddle": "N–H 1.62 Å", "log10_prefactor": 13.7}, {"step": "2 NH2* → NH3* + NH*", "times": "1/2", "rev-vdW-DF2": [-0.13, 0.62, 7.8, 8.7, 9.4], "r²SCAN+rVV10": [-0.07, 0.71, 6.9, 8.0, 8.7], "optB88-vdW": [-0.12, 0.64, 7.6, 8.5, 9.2], "RPBE": [-0.19, 0.61, 7.9, 8.8, 9.5], "bonds_at_the_saddle": "N–H 1.21 Å, N–H 1.40 Å", "log10_prefactor": 14.2}, {"step": "NH3* → NH3(g)", "times": "1/2", "rev-vdW-DF2": [0.68, 0.68, 8.7, 9.7, 10.4], "r²SCAN+rVV10": [0.82, 0.82, 7.1, 8.4, 9.3], "optB88-vdW": [0.68, 0.68, 8.6, 9.6, 10.3], "RPBE": [0.22, 0.22, 13.0, 13.1, 13.1], "log10_prefactor": 15.6}]}, {"dose": "O2", "sum": "CF3C(O)CC(CF3)O* + 4 O2(g) → 5 CO2(g) + 6 F*", "steps": [{"step": "CF3C(O)CC(CF3)O* → CF2C(O)CC(CF3)O* + F*", "rev-vdW-DF2": [0.59, 0.94, 3.6, 5.3, 6.5], "r²SCAN+rVV10": [0.36, 0.93, 3.6, 5.3, 6.5], "optB88-vdW": [0.58, 0.91, 3.9, 5.5, 6.7], "RPBE": [0.94, 1.16, 1.2, 3.3, 4.8], "bonds_at_the_saddle": "C–F 1.98 Å", "log10_prefactor": 13.5}, {"step": "O2(g) → O2*", "times": "4", "rev-vdW-DF2": [-0.99, 0.0, 5.2, 5.1, 5.1], "r²SCAN+rVV10": [-1.16, 0.0, 5.2, 5.1, 5.1], "optB88-vdW": [-1.06, 0.0, 5.2, 5.1, 5.1], "RPBE": [-0.18, 0.0, 3.2, 3.0, 2.9]}, {"step": "O2* → 2 O*", "times": "4", "rev-vdW-DF2": [-2.51, 0.09, 12.3, 12.4, 12.5], "r²SCAN+rVV10": [-2.81, 0.12, 12.0, 12.2, 12.4], "optB88-vdW": [-2.51, 0.08, 12.4, 12.6, 12.6], "RPBE": [-2.35, 0.13, 11.9, 12.1, 12.3], "bonds_at_the_saddle": "O–O 1.74 Å", "log10_prefactor": 13.3}, {"step": "CF2C(O)CC(CF3)O* + O* → CF3C(O)CC(O)CF2O*", "rev-vdW-DF2": [-1.18, 0.25, 9.9, 10.4, 10.7], "r²SCAN+rVV10": [-1.17, 0.42, 8.1, 8.9, 9.4], "optB88-vdW": [-1.2, 0.21, 10.3, 10.7, 11.0], "RPBE": [-1.24, 0.18, 10.6, 11.0, 11.3], "bonds_at_the_saddle": "C–O 2.35 Å", "log10_prefactor": 12.6}, {"step": "CF3C(O)CC(O)CF2O* → CF3C(O)CC(O)CFO* + F*", "rev-vdW-DF2": [-0.41, 0.25, 10.3, 10.7, 11.0], "r²SCAN+rVV10": [-0.44, 0.23, 10.5, 10.9, 11.2], "optB88-vdW": [-0.45, 0.24, 10.4, 10.8, 11.1], "RPBE": [-0.57, 0.4, 8.7, 9.4, 9.9], "bonds_at_the_saddle": "C–F 1.66 Å", "log10_prefactor": 12.9}, {"step": "CF3C(O)CC(O)CFO* + O* → CF3C(O)CC(O)CF(O)O*", "rev-vdW-DF2": [0.27, 0.63, 5.7, 6.8, 7.6], "r²SCAN+rVV10": [0.13, 0.69, 5.0, 6.3, 7.1], "optB88-vdW": [0.31, 0.63, 5.7, 6.8, 7.6], "RPBE": [0.66, 0.75, 4.4, 5.7, 6.7], "bonds_at_the_saddle": "C–O 1.79 Å", "log10_prefactor": 12.3}, {"step": "CF3C(O)CC(O)CF(O)O* → CF3C(O)CCO* + OCFO*", "rev-vdW-DF2": [-1.28, 0.5, 8.4, 9.3, 9.9], "r²SCAN+rVV10": [-1.02, 0.68, 6.4, 7.7, 8.5], "optB88-vdW": [-1.33, 0.48, 8.6, 9.5, 10.1], "RPBE": [-2.13, 0.33, 10.2, 10.8, 11.2], "bonds_at_the_saddle": "C–C 1.93 Å", "log10_prefactor": 13.6}, {"step": "CF3C(O)CCO* + O* → CF3C(O)CC(O)O*", "rev-vdW-DF2": [-0.22, 0.32, 8.9, 9.4, 9.8], "r²SCAN+rVV10": [-0.28, 0.38, 8.2, 8.9, 9.4], "optB88-vdW": [-0.17, 0.34, 8.7, 9.3, 9.7], "RPBE": [0.05, 0.45, 7.5, 8.3, 8.9], "bonds_at_the_saddle": "C–O 2.00 Å", "log10_prefactor": 12.3}, {"step": "CF3C(O)CC(O)O* → CF2C(O)CC(O)O* + F*", "rev-vdW-DF2": [0.66, 0.84, 4.4, 6.0, 7.0], "r²SCAN+rVV10": [0.55, 0.81, 4.7, 6.2, 7.2], "optB88-vdW": [0.64, 0.81, 4.8, 6.3, 7.3], "RPBE": [0.8, 1.04, 2.3, 4.2, 5.5], "bonds_at_the_saddle": "C–F 2.01 Å", "log10_prefactor": 13.4}, {"step": "CF2C(O)CC(O)O* + O* → OC(O)CC(O)CF2O*", "rev-vdW-DF2": [-1.15, 0.19, 10.3, 10.7, 10.9], "r²SCAN+rVV10": [-1.24, 0.23, 9.9, 10.3, 10.6], "optB88-vdW": [-1.13, 0.16, 10.6, 10.9, 11.1], "RPBE": [-0.99, 0.3, 9.1, 9.7, 10.1], "bonds_at_the_saddle": "C–O 2.36 Å", "log10_prefactor": 12.3}, {"step": "OC(O)CC(O)CF2O* → OC(O)CC(O)CFO* + F*", "rev-vdW-DF2": [-0.55, 0.12, 11.5, 11.7, 11.8], "r²SCAN+rVV10": [-0.43, 0.14, 11.2, 11.5, 11.7], "optB88-vdW": [-0.63, 0.09, 11.7, 11.9, 12.0], "RPBE": [-1.02, 0.16, 11.0, 11.3, 11.5], "bonds_at_the_saddle": "C–F 1.60 Å", "log10_prefactor": 12.7}, {"step": "OC(O)CC(O)CFO* → OC(O)CC(O)CO* + F*", "rev-vdW-DF2": [0.56, 1.4, 3.5, 5.1], "r²SCAN+rVV10": [0.39, 1.26, 1.0, 3.2, 4.8], "optB88-vdW": [0.53, 1.19, 1.7, 3.8, 5.3], "RPBE": [0.75, 1.4, -0.5, 2.0, 3.8], "bonds_at_the_saddle": "C–F 1.68 Å", "log10_prefactor": 14.3}, {"step": "OC(O)CC(O)CO* + O* → OC(O)C(O)CC(O)O*", "rev-vdW-DF2": [-0.91, 0.42, 7.7, 8.5, 9.1], "r²SCAN+rVV10": [-1.04, 0.36, 8.3, 9.0, 9.5], "optB88-vdW": [-0.87, 0.4, 8.0, 8.7, 9.2], "RPBE": [-0.66, 0.72, 4.5, 5.9, 6.8], "bonds_at_the_saddle": "C–O 2.28 Å", "log10_prefactor": 12.2}, {"step": "OC(O)C(O)CC(O)O* → CC(O)C(O)O* + CO2*", "rev-vdW-DF2": [0.2, 0.71, 6.2, 7.5, 8.5], "r²SCAN+rVV10": [0.5, 0.86, 4.6, 6.2, 7.3], "optB88-vdW": [0.16, 0.69, 6.4, 7.7, 8.6], "RPBE": [-0.57, 0.5, 8.5, 9.4, 10.0], "bonds_at_the_saddle": "C–C 2.07 Å", "log10_prefactor": 13.8}, {"step": "CC(O)C(O)O* → CCO* + CO2*", "rev-vdW-DF2": [-1.55, 0.09, 12.7, 12.8, 13.0], "r²SCAN+rVV10": [-1.41, 0.11, 12.4, 12.6, 12.8], "optB88-vdW": [-1.6, 0.09, 12.7, 12.8, 12.9], "RPBE": [-2.22, 0.06, 13.0, 13.1, 13.1], "bonds_at_the_saddle": "C–C 1.80 Å", "log10_prefactor": 13.6}, {"step": "OCFO* → CO2* + F*", "rev-vdW-DF2": [-0.13, 0.54, 8.1, 9.1, 9.8], "r²SCAN+rVV10": [-0.1, 0.59, 7.6, 8.7, 9.5], "optB88-vdW": [-0.19, 0.51, 8.5, 9.4, 10.1], "RPBE": [-0.41, 0.51, 8.5, 9.4, 10.0], "bonds_at_the_saddle": "C–F 1.62 Å", "log10_prefactor": 13.9}, {"step": "CCO* + O* → CC(O)O*", "rev-vdW-DF2": [0.86, 1.18, 0.2, 2.4, 3.9], "r²SCAN+rVV10": [1.08, 1.3, -1.1, 1.3, 3.0], "optB88-vdW": [0.9, 1.21, -0.1, 2.1, 3.6], "RPBE": [0.78, 1.28, -0.9, 1.5, 3.1], "bonds_at_the_saddle": "C–O 1.79 Å", "log10_prefactor": 12.8}, {"step": "CC(O)O* → CO2* + C*", "rev-vdW-DF2": [0.43, 0.76, 5.6, 7.0, 8.0], "r²SCAN+rVV10": [0.47, 0.78, 5.4, 6.9, 7.9], "optB88-vdW": [0.41, 0.75, 5.7, 7.1, 8.1], "RPBE": [0.1, 0.69, 6.3, 7.6, 8.5], "bonds_at_the_saddle": "C–C 2.13 Å", "log10_prefactor": 13.7}, {"step": "C* + O* → CO*", "rev-vdW-DF2": [-2.74, 0.99, 3.0, 4.8, 6.1], "r²SCAN+rVV10": [-2.49, 1.15, 1.2, 3.3, 4.8], "optB88-vdW": [-2.74, 0.99, 3.0, 4.8, 6.1], "RPBE": [-3.07, 0.97, 3.2, 5.0, 6.2], "bonds_at_the_saddle": "C–O 2.02 Å", "log10_prefactor": 13.5}, {"step": "CO* + O* → CO2*", "rev-vdW-DF2": [-0.66, 0.68, 6.0, 7.2, 8.1], "r²SCAN+rVV10": [-0.32, 0.81, 4.6, 6.1, 7.1], "optB88-vdW": [-0.69, 0.65, 6.3, 7.5, 8.3], "RPBE": [-1.24, 0.62, 6.6, 7.7, 8.6], "bonds_at_the_saddle": "C–O 1.73 Å", "log10_prefactor": 13.2}, {"step": "CO2* → CO2(g)", "times": "5", "rev-vdW-DF2": [0.14, 0.14, 12.6, 12.7, 12.8], "r²SCAN+rVV10": [0.21, 0.21, 11.9, 12.1, 12.2], "optB88-vdW": [0.19, 0.19, 12.1, 12.3, 12.4], "RPBE": [-0.08, 0.0, 13.0, 13.1, 13.1], "log10_prefactor": 14.0}]}, {"dose": "NH3", "sum": "3 NH3(g) + 6 F* → 5/4 NHNH(g) + 6 HF(g) + 1/2 NH*", "steps": [{"step": "NH3(g) → NH3*", "times": "3", "rev-vdW-DF2": [-0.68, 0.0, 5.3, 5.2, 5.2], "r²SCAN+rVV10": [-0.82, 0.0, 5.3, 5.2, 5.2], "optB88-vdW": [-0.68, 0.0, 5.3, 5.2, 5.2], "RPBE": [-0.22, 0.0, 4.7, 4.6, 4.5]}, {"step": "NHNH* → NHNH(g)", "times": "5/4", "rev-vdW-DF2": [0.96, 0.96, 7.1, 8.8, 9.9], "r²SCAN+rVV10": [1.34, 1.34, 3.1, 5.4, 7.0], "optB88-vdW": [0.91, 0.91, 7.7, 9.2, 10.2], "RPBE": [0.1, 0.1, 13.0, 13.1, 13.1], "log10_prefactor": 17.2}, {"step": "NH3* + O* → NH2* + OH*", "times": "3", "rev-vdW-DF2": [-0.02, 0.52, 8.2, 9.1, 9.7], "r²SCAN+rVV10": [-0.14, 0.48, 8.6, 9.3, 9.9], "optB88-vdW": [-0.01, 0.5, 8.4, 9.2, 9.8], "RPBE": [0.13, 0.55, 7.8, 8.7, 9.4], "bonds_at_the_saddle": "N–H 2.49 Å, H–O 0.98 Å", "log10_prefactor": 13.6}, {"step": "OH* + F* → HF* + O*", "times": "6", "rev-vdW-DF2": [0.8, 0.8, 6.6, 8.1, 9.0], "r²SCAN+rVV10": [1.12, 1.12, 3.2, 5.3, 6.8], "optB88-vdW": [0.83, 0.83, 6.3, 7.9, 8.8], "RPBE": [0.46, 0.47, 8.9, 9.6, 10.1], "bonds_at_the_saddle": "F–H 1.16 Å, H–O 1.22 Å", "log10_prefactor": 15.1}, {"step": "NH2* + O* → NH* + OH*", "times": "3", "rev-vdW-DF2": [-0.15, 0.73, 6.7, 7.8, 8.5], "r²SCAN+rVV10": [-0.21, 0.75, 6.5, 7.6, 8.4], "optB88-vdW": [-0.13, 0.78, 6.1, 7.3, 8.2], "RPBE": [-0.05, 0.82, 5.8, 7.0, 7.9], "bonds_at_the_saddle": "N–H 1.33 Å, H–O 1.22 Å", "log10_prefactor": 14.2}, {"step": "2 NH* → NHNH*", "times": "5/4", "rev-vdW-DF2": [0.92, 1.63, -4.0, -1.0, 1.2], "r²SCAN+rVV10": [1.15, 1.78, -5.6, -2.3, 0.1], "optB88-vdW": [0.95, 1.64, -4.1, -1.0, 1.1], "RPBE": [0.79, 1.65, -4.2, -1.2, 1.0], "bonds_at_the_saddle": "N–N 1.88 Å", "log10_prefactor": 13.4}, {"step": "HF* → HF(g)", "times": "6", "rev-vdW-DF2": [0.15, 0.15, 11.9, 12.1, 12.2], "r²SCAN+rVV10": [0.2, 0.2, 11.4, 11.6, 11.8], "optB88-vdW": [0.17, 0.17, 11.7, 11.9, 12.0], "RPBE": [0.02, 0.02, 13.0, 13.1, 13.1], "log10_prefactor": 13.4}]}]}, "competing_reactions": {"fastest_steps_of_each_reactant_and_ligand": {"Cu(hfac)(vtms)*": [{"step": "Cu(hfac)(vtms)* → Cu(vtms)* + hfac*", "values": "as above"}, {"step": "Cu(hfac)(vtms)* → Cu(hfac)(vtms)(g)", "rev-vdW-DF2": [1.21, 1.21, 5.1, 7.3, 8.7], "r²SCAN+rVV10": [1.69, 1.69, 0.1, 3.1, 5.2], "optB88-vdW": [1.57, 1.57, 1.3, 4.1, 6.0], "RPBE": [-0.81, 0.0, 13.0, 13.1, 13.1], "log10_prefactor": 17.9}, {"step": "Cu(hfac)(vtms)* + H* → Cu(vtms)* + Hhfac*", "note": "Its top is the highest of several saddles.", "rev-vdW-DF2": [0.4, 0.88, 4.7, 6.2, 7.3], "r²SCAN+rVV10": [0.72, 1.07, 2.7, 4.6, 5.9], "optB88-vdW": [0.51, 0.93, 4.1, 5.7, 6.9], "RPBE": [-0.31, 0.8, 5.5, 6.9, 7.9], "bonds_at_the_saddle": "Cu–O 2.01 Å, O–H 1.31 Å", "log10_prefactor": 14.0}], "O2*": [{"step": "O2* → 2 O*", "values": "as above"}, {"step": "O2* → O2(g)", "rev-vdW-DF2": [0.99, 0.99, 6.3, 8.0, 9.2], "r²SCAN+rVV10": [1.16, 1.16, 4.5, 6.6, 8.0], "optB88-vdW": [1.06, 1.06, 5.6, 7.4, 8.7], "RPBE": [0.18, 0.18, 13.0, 13.1, 13.1], "log10_prefactor": 16.8}], "NH3*": [{"step": "NH3* → NH3(g)", "values": "as above"}, {"step": "NH3* + N* → NH2* + NH*", "rev-vdW-DF2": [-0.7, 0.43, 8.9, 9.4, 9.7], "r²SCAN+rVV10": [-0.82, 0.46, 8.5, 9.1, 9.5], "optB88-vdW": [-0.7, 0.44, 8.8, 9.3, 9.7], "RPBE": [-0.56, 0.49, 8.2, 8.8, 9.3], "bonds_at_the_saddle": "N–H 1.20 Å, N–H 1.45 Å", "log10_prefactor": 13.2}, {"step": "NH3* + O* → NH2* + OH*", "values": "as above"}, {"step": "NH3* → NH2* + H*", "rev-vdW-DF2": [0.54, 1.65, -2.7, -0.1, 1.8], "r²SCAN+rVV10": [0.36, 1.64, -2.7, 0.0, 1.9], "optB88-vdW": [0.57, 1.69, -3.2, -0.4, 1.5], "RPBE": [0.71, 1.77, -4.1, -1.2, 0.9], "bonds_at_the_saddle": "N–H 1.67 Å", "log10_prefactor": 14.4}], "vtms*": [{"step": "vtms* → vtms(g)", "values": "as above"}, {"step": "vtms* → Si(CH3)3* + CH2CH*", "rev-vdW-DF2": [0.44, 0.88, 2.6, 4.2, 5.4], "r²SCAN+rVV10": [0.26, 0.8, 3.5, 5.0, 6.0], "optB88-vdW": [0.54, 0.97, 1.7, 3.5, 4.7], "RPBE": [0.67, 1.17, -0.5, 1.6, 3.2], "bonds_at_the_saddle": "C–Si 2.49 Å", "log10_prefactor": 12.0}, {"step": "vtms* → Si(CH3)2(CHCH2)* + CH3*", "rev-vdW-DF2": [0.35, 1.42, -2.9, -0.3, 1.5], "r²SCAN+rVV10": [0.13, 1.32, -1.9, 0.6, 2.3], "optB88-vdW": [0.47, 1.54, -4.2, -1.4, 0.6], "RPBE": [0.72, 1.84, -7.4, -4.0, -1.7], "bonds_at_the_saddle": "Si–C 2.25 Å", "log10_prefactor": 12.2}], "hfac*": [{"step": "hfac* + O* → CF3C(O)CC(CF3)O* + OH*", "rev-vdW-DF2": [-0.19, 0.71, 6.3, 7.3, 8.1], "r²SCAN+rVV10": [-0.28, 0.77, 5.6, 6.7, 7.6], "optB88-vdW": [-0.12, 0.77, 5.6, 6.8, 7.6], "RPBE": [0.05, 0.87, 4.5, 5.9, 6.8], "bonds_at_the_saddle": "C–H 1.35 Å, H–O 1.30 Å", "log10_prefactor": 13.5}, {"step": "hfac* + NH3* → Hhfac* + NH2*", "rev-vdW-DF2": [0.65, 0.82, 3.8, 5.2, 6.1], "r²SCAN+rVV10": [0.9, 1.0, 1.9, 3.6, 4.7], "optB88-vdW": [0.67, 0.83, 3.7, 5.1, 6.0], "RPBE": [0.33, 0.69, 5.1, 6.3, 7.0], "bonds_at_the_saddle": "N–H 1.60 Å, O–H 1.07 Å", "log10_prefactor": 12.3}, {"step": "hfac* → CF2C(O)CHC(CF3)O* + F*", "rev-vdW-DF2": [0.14, 0.92, 3.3, 4.9, 6.0], "r²SCAN+rVV10": [-0.16, 0.85, 4.0, 5.5, 6.5], "optB88-vdW": [0.12, 0.87, 3.8, 5.3, 6.4], "RPBE": [0.69, 1.33, -1.2, 1.2, 2.9], "bonds_at_the_saddle": "C–F 1.93 Å", "log10_prefactor": 13.0}]}, "the_precursor_alone": {"gases_given_off_less_taken_up_per_nm2": {"Cu(hfac)(vtms)(g)": -3.3, "vtms(g)": 3.3, "HF(g)": 2.0, "Cu(hfac)2(g)": 0.3, "C2H2(g)": 0.24, "Hhfac(g)": 0.067, "H2(g)": 0.0099}, "left_on_each_nm2": {"CF3C(O)CC(CF3)O*": 2.1, "F*": 1.2}, "one_of_its_routes": "Cu(hfac)(vtms)(g) → 1/2 Cu(s) + 1/2 Cu(hfac)2(g) + vtms(g)", "steps": [{"step": "Cu(hfac)(vtms)(g) → Cu(hfac)(vtms)*", "values": "as above"}, {"step": "Cu(hfac)(vtms)* → Cu(vtms)* + hfac*", "values": "as above"}, {"step": "Cu(vtms)* → Cu* + vtms*", "values": "as above"}, {"step": "Cu* + hfac* → Cu(hfac)*", "times": "1/2", "rev-vdW-DF2": [-0.62, 0.06, 11.7, 11.8, 11.9], "r²SCAN+rVV10": [-0.56, 0.12, 11.2, 11.4, 11.5], "optB88-vdW": [-0.59, 0.04, 12.0, 12.1, 12.1], "RPBE": [-1.07, 0.0, 12.4, 12.4, 12.4], "bonds_at_the_saddle": "Cu–O 3.89 Å", "log10_prefactor": 12.4}, {"step": "Cu(hfac)* + hfac* → Cu(hfac)2*", "times": "1/2", "rev-vdW-DF2": [-0.04, 0.06, 11.8, 11.9, 12.0], "r²SCAN+rVV10": [0.01, 0.12, 11.1, 11.3, 11.5], "optB88-vdW": [-0.16, 0.0, 13.0, 12.9, 12.8], "RPBE": [0.17, 0.21, 10.1, 10.5, 10.8], "bonds_at_the_saddle": "Cu–O 2.46 Å", "log10_prefactor": 12.4}, {"step": "Cu(hfac)2* → Cu(hfac)2(g)", "times": "1/2", "rev-vdW-DF2": [1.65, 1.65, 0.3, 3.3, 5.3], "r²SCAN+rVV10": [2.08, 2.08, -4.2, -0.5, 2.1], "optB88-vdW": [2.04, 2.04, -3.8, -0.1, 2.4], "RPBE": [-0.42, 0.0, 13.0, 13.1, 13.1], "log10_prefactor": 17.8}, {"step": "vtms* → vtms(g)", "values": "as above"}, {"step": "Cu* → Cu(s)", "times": "1/2", "values": "as above"}]}, "by_thermodynamics": {"Cu(hfac)(vtms)": {"reaction": "Cu(hfac)(vtms)(g) → SiO2(s) + Cu(s) + 33/4 C(s) + 7/4 CH4(g) + 6 HF(g)", "electronic energy, and free energy at 200, 300 and 400 °C with each gas at 1 bar, in eV": {"rev-vdW-DF2": [-8.85, -13.02, -13.82, -14.61], "r²SCAN+rVV10": [-8.83, -13.0, -13.8, -14.59], "optB88-vdW": [-8.92, -13.08, -13.89, -14.68], "RPBE": [-7.66, -11.83, -12.64, -13.43]}}, "O2": {"reaction": "4 Cu(s) + O2(g) → 2 Cu2O(s)", "electronic energy, and free energy at 200, 300 and 400 °C with each gas at 1 bar, in eV": {"rev-vdW-DF2": [-2.82, -2.08, -1.93, -1.79], "r²SCAN+rVV10": [-2.95, -2.21, -2.06, -1.92], "optB88-vdW": [-3.21, -2.47, -2.33, -2.18], "RPBE": [-1.99, -1.24, -1.1, -0.95]}}, "NH3": {"reaction": "NH3(g) → 3/2 H2(g) + 1/2 N2(g)", "electronic energy, and free energy at 200, 300 and 400 °C with each gas at 1 bar, in eV": {"rev-vdW-DF2": [0.84, -0.01, -0.12, -0.24], "r²SCAN+rVV10": [0.99, 0.14, 0.03, -0.09], "optB88-vdW": [0.77, -0.08, -0.19, -0.31], "RPBE": [0.8, -0.05, -0.16, -0.28]}}}, "decomposition_in_the_gas": {"method": "Single points in Gaussian bases in our DFT code, on PBE0-D3(BJ) structures, for the single steps that a search with the learned potential OrbMol-v2 found likeliest. Saddles have transition-state theory's rates, and bonds that break without one a ceiling, from rejoining at every collision. Surfaces, chains and routes of several steps aren't counted, and can be far faster. Against 5 measured rates of silanes' and aluminium alkyls' eliminations at high pressure, the rates were off by a mean factor of 18.1 in ωB97M-V, 19.8 in PBE0-D3(BJ) and 86.0 in r²SCAN-D4. So ωB97M-V missed our pass mark (tenfold, with differences under 50% off and 85% right in sign). No transition metal's rate was checked, nor the slowing at low pressure. These rates aren't in the simulation.", "Cu(hfac)(vtms)": {"fastest_at_400_°C": "Cu(hfac)(vtms) → Cu(hfac) + vtms", "log10 of a ceiling on the calculated channels' forward rate per second at 200, 300 and 400 °C": {"ωB97M-V": [1.1, 4.4, 6.4], "PBE0-D3(BJ)": [-0.4, 3.1, 5.6], "r²SCAN-D4": [-4.1, 0.1, 3.0], "ωB97M(2)": [-2.0, 1.8, 4.5], "CCSD(T)": [-1.2, 2.4, 5.0]}}, "O2": {"fastest_at_400_°C": "O2 → 2 O", "log10 of a ceiling on the calculated channels' forward rate per second at 200, 300 and 400 °C": {"ωB97M-V": [-48.3, -38.7, -32.0], "PBE0-D3(BJ)": [-49.1, -39.4, -32.5], "r²SCAN-D4": [-51.4, -41.2, -34.1], "ωB97M(2)": [-47.9, -38.4, -31.7], "CCSD(T)": [-45.8, -36.6, -30.2]}}, "NH3": {"fastest_at_400_°C": "NH3 → NH2 + H", "log10 of a ceiling on the calculated channels' forward rate per second at 200, 300 and 400 °C": {"ωB97M-V": [-38.2, -29.6, -23.6], "PBE0-D3(BJ)": [-36.8, -28.6, -22.7], "r²SCAN-D4": [-36.3, -28.1, -22.3], "ωB97M(2)": [-38.4, -29.8, -23.8], "CCSD(T)": [-37.9, -29.4, -23.5]}}}}, "simulated_growth": {"RPBE": {"at_400_°C_where_the_cycles_give_no_growth": {"left_on_each_nm2": {}}}}, "one_simulated_cycle": {"about": "Only the largest amounts are given.", "doses": [{"dose": "Cu(hfac)(vtms)", "gases_given_off_less_taken_up": {"Cu(hfac)(vtms)(g)": -1.2, "vtms(g)": 1.2, "NH3(g)": 0.33, "HF(g)": 0.18, "NHNH(g)": 0.066, "N2(g)": 0.041}, "left_after_its_purge": {"CN*": 3.3, "NH*": 0.96, "N*": 0.9, "F*": 0.27, "CCO*": 0.16}}, {"dose": "O2", "gases_given_off_less_taken_up": {"O2(g)": -6.8, "CO2(g)": 3.0, "N2(g)": 0.72, "HF(g)": 0.62, "CO(g)": 0.19, "NHNH(g)": 0.17, "NO(g)": 0.018}, "left_after_its_purge": {"O*": 8.9, "CN*": 3.4, "F*": 3.1}}, {"dose": "NH3", "gases_given_off_less_taken_up": {"NH3(g)": -9.2, "H2O(g)": 8.8, "NHNH(g)": 2.5, "CO2(g)": 0.014, "HCN(g)": 0.013}, "left_after_its_purge": {"CN*": 3.4, "N*": 0.7}}], "atoms_still_piling_up_in_each_cycle": {"N": 0.051, "C": 0.051}}}